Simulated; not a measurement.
{"formula": "AgF3", "space_group": "Im-3", "property": "relaxed structure and formation energy", "method": {"name": "r²SCAN", "program": "dft", "known_error": "On oxides and halides in our tests, it missed measured formation enthalpies by 0.07 eV per atom and volumes by 1% on average. Its competing phases and elements may have used any of our builds. Put on one zero, their energies agreed within 0.13 meV per atom in nine of ten, but about one magnetic run in fifty ended in another state."}, "notes": ["The hull is built from a list of measured and predicted phases of these elements, in the same method. Most of those were relaxed by a learned potential and then loosely by DFT, which in a few left the potential's cell as it was.", "In our tests the cohesive energies of 22 transition metals missed by 0.4 eV per atom on average, and a compound carries its elements' errors in proportion.", "The formation energy is relative to fcc Ag and F₂ molecules.", "Its gap is called direct or indirect in the zone of the magnetic cell, which is twice as large as the crystal's primitive cell and folds its bands.", "r²SCAN can choose the wrong magnetic order, or give one to a crystal that really has none."], "caution": "Some of these results are doubtful; see the notes after them.", "values": {"formation_energy_eV_per_atom": -1.164, "energy_above_hull_meV_per_atom": 0, "cohesive_energy_eV_per_atom": 2.54, "band_gap_eV": 0.54, "gap_is_direct": false, "least_direct_gap_eV": 0.77, "density_g_per_cm3": 4.33, "volume_Å3_per_atom": 15.82, "magnetic_order": "antiferromagnetic", "kind_of_order_is_decided_in_this_method": true, "net_moment_μB_per_formula_unit": 0.0, "dimensions_of_bonding": 3, "is_polar": false, "nearest_neighbours_Å": {"Ag–F": 2.04}, "neighbours": {"Ag": "6 F at 2.04 Å [AgF₆ octahedron]", "F": "2 Ag at 2.04 Å (155° apart)"}, "shortest_distances_of_other_pairs_Å": {"Ag–Ag": 3.98}, "lowest_mixture_of_other_formulas": [{"formula": "Ag3F8", "space_group": "P2_1/c", "share_of_atoms": 0.917, "formation_energy_eV_per_atom": -1.223, "structure_is_from": "the Materials Project"}, {"formula": "F2", "space_group": "C2/c", "share_of_atoms": 0.083, "formation_energy_eV_per_atom": -0.048, "structure_is_from": "the Materials Project"}], "energy_above_that_mixture_meV_per_atom": -38}, "structure": {"cell": {"a": 7.97}, "sites": [["Ag", "8c", 0.25, 0.25, 0.25], ["F", "24g", 0, 0.2086, 0.2859]], "relaxed_in": "r²SCAN", "before_relaxation": {"source": "a calculated one from the Open Quantum Materials Database", "space_group": "Im-3", "cell": {"a": 7.595}, "sites": [["Ag", "8c", 0.25, 0.25, 0.25], ["F", "24g", 0, 0.173, 0.3134]]}}, "notes_on_the_results": {"notes": ["DFT reaches this structure both by itself and after a learned potential has taken the relaxation's first steps. No distortion of lower symmetry was looked for, except any that an order of spins or orbitals brings, so the crystal may be unstable against one.", "Through its 6 F, Ag shares corners with 6 Ag (Ag–F–Ag 155°).", "Another structure of this formula, one from our own calculations in space group R-3c, lies 2 meV per atom above the crystal, which counts as a tie, and its volume is about 4% larger.", "Without a U, the gap in r²SCAN of a compound with moments on an open d shell can be several times too narrow."]}, "run_times": {"relaxation_and_ground_state": ["The learned potential PET-MAD, first guess at the structure, which DFT may not use (16 atoms): 12 s on 4 vCPUs (AMD EPYC).", "r²SCAN single point, 10 runs: from 7 s (16 atoms, 4×4×4 k-mesh, light settings) to 17 s (32 atoms, 32 k-points, spin-polarised, light settings) on 4 vCPUs (AMD EPYC), summing to 1.9 min.", "r²SCAN single point, 5 runs (spin-polarised, light settings): from 7 s (16 atoms, 4×4×4 k-mesh) to 13 s (32 atoms, 54 k-points) on 16 vCPUs (AMD EPYC), summing to 56 s.", "r²SCAN relaxation, 11 runs: from 5 s (16 atoms, 6×6×6 k-mesh, 2 steps) to 54 s (32 atoms, 6×6×6 k-mesh, spin-polarised, 7 steps) on 16 vCPUs (AMD EPYC), summing to 3.5 min.", "r²SCAN relaxation, 2 runs (16 atoms, 4×4×4 k-mesh): 9 s (2 steps) and 16 s (9 steps) on 4 vCPUs (AMD EPYC).", "r²SCAN single point with band energies, 3 runs (32 atoms, 6×6×6 k-mesh, spin-polarised): from 20 s (bands at 7 k-points) to 35 s (bands at 30 k-points) on 16 vCPUs (AMD EPYC), summing to 88 s.", "Together these used 1.7 vCPU-hours."]}}